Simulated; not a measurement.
{"formula": "Zr3NiO", "space_group": "Cmcm", "property": "Bader charges", "method": {"name": "r²SCAN, with Bader's analysis of the density", "program": "our DFT code", "known_error": "In our tests on over 100 crystals, our DFT code's and VASP's mean charges of an element differed by 0.01 e in the median, and by about 0.3 e at most, in perchlorates, where our DFT code's match a calculation with all the electrons."}, "notes": ["Sites are numbered by element in the order of the structure's list, and are given only where an element's atoms differ by 0.05 e or more.", "A Bader charge is not an oxidation state: in a salt it's usually smaller, and in an alloy it also counts how the atoms share the space.", "Our own script averages the atoms' charges, and gives any maximum of the density on a bond between two like atoms of a non-metal or metalloid to those atoms.", "Electrons between the atoms, as in an electride, count as an atom's unless the density has a maximum there."], "values": {"mean_charges_e": {"Zr": 1.19, "Ni": -2.05, "O": -1.51}, "charges_of_unlike_sites_e": {"Zr1": 1.09, "Zr2": 1.24}, "mean_basin_volumes_Å3": {"Zr": 16.0, "Ni": 21.4, "O": 10.7}}, "structure": {"cell": {"a": 3.334, "b": 10.944, "c": 8.79}, "sites": [["Zr", "4c", 0, 0.0658, 0.25], ["Zr", "8f", 0, 0.3649, 0.0595], ["Ni", "4c", 0, 0.7558, 0.25], ["O", "4a", 0, 0, 0]], "relaxed_in": "r²SCAN", "starting_structure": "a calculated one from the Materials Project"}, "ground_state": {"method": "r²SCAN", "program": "our DFT code", "energy_above_hull_meV_per_atom": 0, "magnetic_order": "none"}, "run_times": {"this_property": ["Our DFT code, r²SCAN single point with Bader charges (10 atoms, 600 k-points): 77 s on 4 vCPUs (Intel Xeon)."]}}